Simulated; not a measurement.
{"formula": "Ga2Ge2O7", "space_group": "C2/m", "property": "Seebeck coefficient against doping and temperature", "of": {"carriers": "holes"}, "method": {"name": "Boltzmann equation at a constant relaxation time, on HSE06's bands with spin–orbit coupling, as our own script fitted them to its levels and r²SCAN's", "program": "The DFT code and BoltzTraP2 26.3.1", "known_error": "In our only tests with gaps over 1 eV in r²SCAN, on three oxides and TiCoSb, whose gaps reach 2.2 eV, it fell short of all 14 measured coefficients, typically by a third."}, "notes": ["BoltzTraP2 interpolated the bands from 303 k-points that symmetry leaves distinct, and misses further points near the edges by about 1 meV.", "Each mass is that of one parabolic band with as many holes and the same conductivity or Seebeck coefficient.", "The values without an axis are for grains of all orientations side by side. In so low a symmetry the axes are the conductivity's principal ones, which are found anew at each doping and temperature.", "While one sign of carrier conducts, the coefficient depends on how the relaxation time changes with energy, and not on its length. The second set of values has scattering in proportion to the density of states, which in doped crystals missed measurements by more, nearly always falling short, and sometimes had the wrong sign.", "Doping only moves the Fermi level in the static crystal's bands, which is crude at 10²¹ per cm³. Phonon drag and polarons are left out, and whether the crystal can be so doped or so heated isn't calculated.", "The remaining notes are on the crystal's structure and ground state.", "The gap in r²SCAN is typically 20 to 30% too narrow, by our tests."], "caution": "Some of these results are doubtful; see the notes after them.", "values": {"net_doping_per_cm3": [1e+18, 1e+19, 1e+20, 1e+21], "seebeck_coefficient_microvolt_per_K": {"300 K": [692, 495, 303, 151], "600 K": [810, 612, 415, 225], "900 K": [854, 656, 458, 262]}, "seebeck_coefficient_with_scattering_by_density_of_states_microvolt_per_K": {"300 K": [595, 397, 205, 48], "600 K": [714, 516, 319, 135], "900 K": [783, 585, 387, 196]}, "seebeck_coefficient_by_axis_microvolt_per_K": {"best conducting": {"300 K": [688, 490, 298, 147], "600 K": [807, 609, 412, 222], "900 K": [851, 652, 454, 258]}, "second": {"300 K": [672, 474, 282, 130], "600 K": [796, 598, 401, 241], "900 K": [866, 668, 469, 272]}, "third": {"300 K": [740, 542, 351, 183], "600 K": [832, 633, 435, 215], "900 K": [850, 652, 454, 259]}}, "conductivity_over_relaxation_time_1e18_per_ohm_m_s": {"300 K": [0.013, 0.13, 1.2, 10], "600 K": [0.0081, 0.081, 0.8, 7.3], "900 K": [0.0057, 0.057, 0.56, 5.3]}, "conductivity_over_relaxation_time_by_axis_1e18_per_ohm_m_s": {"best conducting": {"300 K": [0.02, 0.2, 2.0, 17], "600 K": [0.013, 0.13, 1.3, 11], "900 K": [0.0088, 0.088, 0.87, 8.2]}, "second": {"300 K": [0.011, 0.11, 1.0, 7.7], "600 K": [0.0059, 0.059, 0.58, 5.4], "900 K": [0.0043, 0.043, 0.42, 4.1]}, "third": {"300 K": [0.0065, 0.065, 0.66, 7.0], "600 K": [0.0056, 0.056, 0.56, 5.1], "900 K": [0.004, 0.04, 0.39, 3.7]}}, "fermi_level_below_the_valence_band_top_eV": {"300 K": [-0.14, -0.08, -0.02, 0.06], "600 K": [-0.36, -0.24, -0.12, 0.01], "900 K": [-0.6, -0.43, -0.25, -0.06]}, "conductivity_mass_in_electron_masses": {"300 K": [2.2, 2.2, 2.3, 2.7], "600 K": [3.5, 3.5, 3.5, 3.9], "900 K": [5.0, 5.0, 5.0, 5.3]}, "seebeck_mass_in_electron_masses": {"300 K": [4.7, 4.7, 4.9, 6.1], "600 K": [5.8, 5.8, 5.8, 5.9], "900 K": [5.5, 5.5, 5.5, 5.4]}, "highest_power_factor_over_relaxation_time_1e10_W_per_m_K2_s": {"300 K": 24, "600 K": 37, "900 K": 36}, "doping_at_that_power_factor_per_cm3": {"300 K": 1e+21, "600 K": 1e+21, "900 K": 1e+21}, "seebeck_coefficient_at_that_power_factor_microvolt_per_K": {"300 K": 151, "600 K": 225, "900 K": 262}, "gap_of_these_bands_eV": 4.45}, "structure": {"cell": {"a": 6.114, "b": 8.454, "c": 4.888, "beta": 101.78}, "sites": [["Ga", "4g", 0, 0.309, 0], ["Ge", "4i", 0.2488, 0, 0.3944], ["O", "2c", 0, 0, 0.5], ["O", "4i", 0.4291, 0, 0.7354], ["O", "8j", 0.2362, 0.1771, 0.2017]], "relaxed_in": "r²SCAN", "starting_structure": "a calculated one from the Open Quantum Materials Database"}, "ground_state": {"method": "r²SCAN", "program": "dft", "energy_above_hull_meV_per_atom": 82, "magnetic_order": "none"}, "notes_on_the_results": {"notes": ["The bands are r²SCAN's, corrected by a fit to HSE06's own levels at 48 k-points. Near the edges the fit misses a point that is left out of it by about 4 meV, on average.", "The bands have a gap of 4.45 eV, against a gap of 3.32 eV in r²SCAN with spin–orbit coupling.", "Within 0.3 eV of their top, the valence bands have maxima at a point near k = (0.36, 0, 0.3) (2 valleys), at the zone-boundary point k = (0.5, 0.5, 0) (one valley, 0.08 eV lower), at a point near k = (0.35, 0.24, 0.2) (2 valleys, 0.12 eV lower) and at the zone-boundary point k = (0, 1, 0.5) (one valley, 0.20 eV lower). Here k is in the reciprocal axes of the conventional cell. Valleys with a barrier of under 15 meV between them count as one.", "The highest power factor is sought among the dopings of 10¹⁷ to 10²¹ per cm³ that give the coefficient the carriers' own sign, and leave the Fermi level within 0.5 eV of the gap. At 300, 600 and 900 K it is still rising at one of those limits.", "The remaining notes are on the crystal's structure and ground state.", "Another structure of this formula, one built by analogy in space group C2/c, lies 47 meV per atom below the crystal."]}, "run_times": {"this_property": ["r²SCAN+SOC single point with band energies, 6 runs (11 atoms, 80 k-points): from 8 s (bands at 14 k-points) to 19 s (bands at 97 k-points) on 16 vCPUs (AMD EPYC), summing to 82 s.", "Gaussian-process model of a hybrid's correction to the bands, 3 runs: 1 to 2 s each on 4 vCPUs (AMD EPYC), summing to 5 s.", "HSE06+SOC single point with band energies, 2 runs (11 atoms, 36 k-points, light settings): 50 s (bands at 19 k-points) and 55 s (bands at 15 k-points) on 16 vCPUs (AMD EPYC).", "BoltzTraP2, band interpolation and Boltzmann transport (11 atoms, 8 bands, 303 irreducible k-points): 6 s on 4 vCPUs (AMD EPYC).", "BoltzTraP2, band interpolation and search for valleys (11 atoms, 8 bands, 303 irreducible k-points): 4 s on 4 vCPUs (AMD EPYC).", "Together these used 51 vCPU-minutes."]}}